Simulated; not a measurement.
{"formula": "Ti2Mo4In3C3", "space_group": "C2/c", "property": "electric field gradients and quadrupole couplings", "method": {"name": "r²SCAN", "program": "dft", "known_error": "In our tests on 74 crystals, 83 quadrupole couplings of various elements lay typically 10% from the measured ones, and within 25% four times in five, though small ones can be far off."}, "notes": ["The gradients are for atoms at rest. Vzz is the tensor's principal value of largest size. A coupling is the size of eQVzz/h, for the isotope's tabulated quadrupole moment Q (Stone, IAEA, INDC(NDS)-0833, 2021). A site's number counts its element's sites in the structure's order.", "Spin–orbit coupling is left out, which can move the gradients at and beside In. In our tests it moved some heavy elements' by next to nothing, and Bi's in Bi₂Se₃ by over half."], "caution": "Some of these results are doubtful; see the notes after them.", "values": {"sites": {"Ti": {"Vzz_1e21_V_per_m2": 1.11, "asymmetry": 0.76, "isotope": "49Ti", "quadrupole_coupling_size_MHz": 6.66, "highest_NQR_line_MHz": 1.34}, "Mo1": {"Vzz_1e21_V_per_m2": -1.09, "asymmetry": 0.95, "isotope": "95Mo", "quadrupole_coupling_size_MHz": 0.578, "highest_NQR_line_MHz": 0.154}, "Mo2": {"Vzz_1e21_V_per_m2": -1.27, "asymmetry": 0.59, "isotope": "95Mo", "quadrupole_coupling_size_MHz": 0.676, "highest_NQR_line_MHz": 0.192}, "In1": {"Vzz_1e21_V_per_m2": -20.7, "asymmetry": 0.15, "Vzz_axis": "at 36° to its shortest bond (to Mo)", "isotope": "115In", "quadrupole_coupling_size_MHz": 387, "highest_NQR_line_MHz": 64.4}, "In2": {"Vzz_1e21_V_per_m2": -20.2, "asymmetry": 0.1, "Vzz_axis": "at 39° to its shortest bond (to Ti)", "isotope": "115In", "quadrupole_coupling_size_MHz": 377, "highest_NQR_line_MHz": 62.8}, "C1": {"Vzz_1e21_V_per_m2": -0.19, "asymmetry": 0.23}, "C2": {"Vzz_1e21_V_per_m2": 0.27, "asymmetry": 0.12}}}, "structure": {"cell": {"a": 9.357, "b": 5.422, "c": 14.234, "beta": 102.69}, "sites": [["Ti", "8f", 0.0568, 0.0843, 0.917], ["Mo", "8f", 0.1096, 0.4187, 0.0779], ["Mo", "8f", 0.2226, 0.4165, 0.4217], ["In", "4e", 0, 0.5742, 0.25], ["In", "8f", 0.1708, 0.0877, 0.2493], ["C", "4c", 0.25, 0.25, 0], ["C", "8f", 0.0816, 0.2435, 0.5002]], "relaxed_in": "r²SCAN", "starting_structure": "a calculated one from the Open Quantum Materials Database"}, "ground_state": {"method": "r²SCAN", "program": "dft", "energy_above_hull_meV_per_atom": 73, "magnetic_order": "none"}, "notes_on_the_results": {"notes": ["By Löwdin's projections, In1's p orbital along the axis of Vzz holds 0.99 electrons, and the two across it 0.65 each on average; In2's p orbital along the axis of Vzz holds 0.98 electrons, and the two across it 0.65 each on average. These counts move charge from anions to cations, so they compare only between sites with like neighbours, and to about 0.03 electron. In our tests such counts followed large changes of a gradient, but not always those of about 10%.", "At Ti, Mo1, Mo2, C1 and C2, a coarser mesh of k-points may change the gradient by up to a quarter, or by 0.04 × 10²¹ V/m² where it is small.", "Where the asymmetry is near 1, Vzz's sign and axis say little."]}, "run_times": {"this_property": ["r²SCAN single point with electric field gradients, 2 runs (24 atoms): 32 s (576 k-points) and 35 s (243 k-points) on 16 vCPUs.", "r²SCAN single point (24 atoms, 243 k-points): 32 s on 16 vCPUs (Intel Xeon).", "Together these used 26 vCPU-minutes."]}}